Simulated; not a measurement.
{"formula": "Ag2HgSiTeS3", "space_group": "Cm", "property": "Bader charges", "method": {"name": "r²SCAN+rVV10, with Bader's analysis of the density", "program": "our DFT code", "known_error": "In our tests on over 100 crystals, our DFT code's and VASP's mean charges of an element differed by 0.01 e in the median, and by about 0.3 e at most, in perchlorates, where our DFT code's match a calculation with all the electrons."}, "notes": ["A Bader charge is not an oxidation state: in a salt it's usually smaller, and in an alloy it also counts how the atoms share the space.", "Our own script averages the atoms' charges, and gives any maximum of the density on a bond between two like atoms of a non-metal or metalloid to those atoms.", "The values leave out spin–orbit coupling.", "The remaining notes are on the crystal's structure and ground state.", "r²SCAN+rVV10 puts Cu's and Ag's filled d levels too high, so such a compound's gap is typically 0.6 to 1.1 eV too narrow, and can close."], "values": {"mean_charges_e": {"Ag": 0.38, "Hg": 0.47, "Si": 2.29, "Te": -0.33, "S": -1.06}, "mean_basin_volumes_Å3": {"Ag": 21.4, "Hg": 25.7, "Si": 8.0, "Te": 35.1, "S": 26.1}}, "structure": {"cell": {"a": 8.231, "b": 7.89, "c": 7.065, "beta": 124.13}, "sites": [["Ag", "4b", 0, 0.2003, 0], ["Hg", "2a", 0.4474, 0, 0.4881], ["Si", "2a", 0.9356, 0, 0.4558], ["Te", "2a", 0.3026, 0, 0.7521], ["S", "2a", 0.8252, 0, 0.6646], ["S", "4b", 0.3562, 0.2822, 0.2413]], "relaxed_in": "r²SCAN+rVV10", "starting_structure": "a calculated one from the Open Quantum Materials Database"}, "ground_state": {"method": "r²SCAN+rVV10", "program": "our DFT code", "energy_above_hull_meV_per_atom": 68, "magnetic_order": "none"}, "run_times": {"this_property": ["Our DFT code, r²SCAN+rVV10 single point with Bader charges (8 atoms, 200 k-points): 37 s on 4 vCPUs (AMD EPYC)."]}}